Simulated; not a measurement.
{"material": "amorphous Ca₀.₇Hf₀.₃O₁.₃ on GaN", "family": "amorphous insulators on GaN and silicon carbide", "design": {"channel": "GaN", "host": "Ca", "guest": "Hf", "share": 0.3, "nitrogen": 0}, "what": "one cell of amorphous Ca₀.₇Hf₀.₃O₁.₃", "formula": "Ca33Hf14O61", "method": "Quenched from the melt with the learned potential PET-MAD, which also gave the vibrations, and relaxed with its cell in r²SCAN (our DFT code). The gap with vibrations is from one snapshot, so its difference from the gap at rest is noisy. A gap is at Γ. It passes over one filled level for every 20 anions, and up to as many empty ones that are spread over fewer than ten atoms. The optical permittivity is from r²SCAN in VASP.", "check_against_measurements": {"summary": "Barriers for holes were compared with 18 photoemission values from three groups, mostly of simple oxides on GaN. A change of insulator within one group's values was 0.63 eV off, against 1.03 eV for predicting no change, but among the metal oxides alone it was hardly better than predicting no change. Barriers for electrons failed the same check (1.6 eV off, no better than no change), and oxynitrides, the interface's own dipole and the other properties are unchecked.", "properties": {"barrier for holes": {"bar": "missed, with an error in a change of 0.63 eV, where 0.5 was allowed and predicting no change gives 1.03", "least_change_taken_as_resolved": "0.65 eV"}}, "failed": {"barrier for electrons": "an error in a change of 1.63 eV, against a bar of 0.50 and 1.60 for predicting no change"}}, "known_limit": "Against 12 measured cases on GaN and SiC, ten of this method's conduction edges were within about 0.8 eV, as often high as low. MgO's was about 3 eV too low, and that of an oxide of Al and Ti 1.5 eV too high. So a change in the barrier for electrons between insulators was no better than predicting none.", "caveats": ["By our own rule, a cell is partly crystallised if its cations' strongest Bragg peak is over half a perfect crystal's. Glassy ones have 0.15 to 0.4 of it, and some lie between.", "The hybrid's gaps of these glasses can miss those of real films by about 2 eV either way. Silica's is 9.9 eV against a measured 8.9 (Afanas'ev and Stesmans, 2000), and MgO's barriers on GaN are 2.3 eV for holes and 0.1 for electrons, against a measured 1.2 and 2.8 (Supardan and colleagues, 2019)."], "quench_ps": 13.8, "partly_crystallised": false, "density_g_cm3": 4.98, "optical_permittivity_zz": 3.433, "gap_ev": {"r2scan": 3.669, "hse06": 4.613, "dielectric_dependent_pbe0": 5.696, "dielectric_dependent_pbe0_with_vibrations": 5.282}, "cations": {"Ca": {"anions_around": 5.727, "median_bond_angstrom": 2.378}, "Hf": {"anions_around": 5.643, "median_bond_angstrom": 2.09}}, "largest_force_left_ev_angstrom": 0.028, "structure_from_learned_potential": {"lattice_angstrom": [[11.847, 0.0, 0.0], [0.0, 11.847, 0.0], [0.0, 0.0, 11.847]], "sites_fractional": [["Ca", 0.8248, 0.1338, 0.2138], ["O", 0.6518, 0.7781, 0.4102], ["O", 0.0492, 0.7991, 0.7878], ["Ca", 0.5498, 0.854, 0.2473], ["Ca", 0.8822, 0.6893, 0.0824], ["Hf", 0.8923, 0.2497, 0.6837], ["O", 0.9524, 0.0023, 0.2589], ["Ca", 0.5997, 0.4878, 0.9069], ["Ca", 0.6447, 0.5855, 0.3728], ["O", 0.6757, 0.0131, 0.2503], ["Ca", 0.4156, 0.0529, 0.6044], ["O", 0.284, 0.6814, 0.9205], ["Hf", 0.7914, 0.3921, 0.1521], ["Ca", 0.9753, 0.6191, 0.3468], ["Ca", 0.3617, 0.7823, 0.7671], ["Ca", 0.0514, 0.0965, 0.1063], ["Hf", 0.9404, 0.7333, 0.6863], ["Hf", 0.0094, 0.336, 0.2857], ["Ca", 0.553, 0.157, 0.1824], ["O", 0.883, 0.1069, 0.7754], ["O", 0.1598, 0.3944, 0.213], ["O", 0.3142, 0.4276, 0.5325], ["O", 0.7954, 0.8141, 0.6652], ["Ca", 0.2268, 0.0418, 0.8195], ["O", 0.3578, 0.8347, 0.1912], ["O", 0.99, 0.7472, 0.5321], ["Ca", 0.2116, 0.2874, 0.6179], ["O", 0.8698, 0.0652, 0.0385], ["O", 0.0941, 0.0061, 0.9436], ["O", 0.4841, 0.9578, 0.3863], ["O", 0.8065, 0.8099, 0.9625], ["O", 0.9735, 0.5759, 0.9516], ["O", 0.7292, 0.5821, 0.8071], ["O", 0.512, 0.6606, 0.6478], ["Ca", 0.2394, 0.0782, 0.3677], ["O", 0.9184, 0.3302, 0.8448], ["Hf", 0.6338, 0.0287, 0.4206], ["O", 0.8914, 0.781, 0.3113], ["O", 0.4656, 0.1389, 0.0119], ["Ca", 0.23, 0.4849, 0.3726], ["O", 0.2135, 0.2293, 0.7959], ["Hf", 0.0537, 0.8718, 0.2682], ["O", 0.7953, 0.3907, 0.6503], ["Hf", 0.4815, 0.5077, 0.178], ["Ca", 0.1876, 0.79, 0.5243], ["Hf", 0.8688, 0.4922, 0.8559], ["O", 0.7665, 0.4423, 0.988], ["Hf", 0.3193, 0.7026, 0.2735], ["O", 0.5948, 0.1895, 0.4004], ["Ca", 0.6766, 0.5492, 0.6253], ["O", 0.5368, 0.9291, 0.0707], ["O", 0.0252, 0.2991, 0.6062], ["Ca", 0.4415, 0.3069, 0.4381], ["O", 0.4979, 0.5892, 0.023], ["O", 0.2553, 0.6378, 0.6695], ["Ca", 0.1647, 0.8454, 0.0071], ["O", 0.216, 0.2069, 0.0508], ["O", 0.1655, 0.9608, 0.1779], ["O", 0.644, 0.4713, 0.2112], ["O", 0.9641, 0.5695, 0.7217], ["O", 0.6721, 0.032, 0.878], ["O", 0.3143, 0.1761, 0.509], ["Ca", 0.6866, 0.7713, 0.8235], ["O", 0.3592, 0.1724, 0.243], ["O", 0.3299, 0.9276, 0.9381], ["O", 0.1135, 0.9353, 0.4178], ["Hf", 0.3815, 0.5721, 0.5863], ["O", 0.5193, 0.8364, 0.8523], ["Ca", 0.7508, 0.0128, 0.6696], ["Ca", 0.4967, 0.82, 0.5272], ["Ca", 0.0998, 0.5502, 0.1026], ["Ca", 0.9295, 0.9561, 0.8881], ["O", 0.0518, 0.7501, 0.131], ["O", 0.3026, 0.5866, 0.152], ["Ca", 0.3336, 0.0243, 0.1066], ["Hf", 0.3412, 0.5252, 0.9567], ["O", 0.4217, 0.0942, 0.7866], ["Ca", 0.1289, 0.6119, 0.8221], ["O", 0.9466, 0.2904, 0.1275], ["Ca", 0.947, 0.4728, 0.5606], ["O", 0.8143, 0.1686, 0.5567], ["O", 0.4242, 0.4531, 0.8323], ["O", 0.5908, 0.987, 0.5821], ["Ca", 0.0966, 0.2932, 0.9235], ["Hf", 0.294, 0.3021, 0.1616], ["O", 0.3287, 0.8855, 0.615], ["Ca", 0.4356, 0.7774, 0.0168], ["O", 0.1868, 0.4623, 0.948], ["O", 0.3552, 0.6664, 0.4487], ["Hf", 0.5067, 0.0061, 0.9051], ["O", 0.4928, 0.6529, 0.2638], ["O", 0.7985, 0.9616, 0.469], ["O", 0.4041, 0.3874, 0.0602], ["O", 0.0476, 0.4557, 0.4047], ["Ca", 0.963, 0.0675, 0.4418], ["O", 0.8365, 0.3215, 0.3186], ["O", 0.3904, 0.4092, 0.284], ["O", 0.8074, 0.6099, 0.4849], ["Ca", 0.7257, 0.9478, 0.0579], ["Ca", 0.7873, 0.1908, 0.9383], ["Ca", 0.7189, 0.3122, 0.4728], ["O", 0.0731, 0.1947, 0.3381], ["O", 0.9142, 0.5172, 0.1945], ["O", 0.1585, 0.7011, 0.3345], ["Hf", 0.8112, 0.794, 0.4572], ["O", 0.5742, 0.4552, 0.4951], ["O", 0.7071, 0.2476, 0.1144], ["Ca", 0.3792, 0.2556, 0.8854]]}, "structure_after_r2scan": {"lattice_angstrom": [[11.808, -0.033, 0.113], [-0.033, 11.688, -0.299], [0.113, -0.299, 11.6]], "sites_fractional": [["Ca", 0.8437, 0.134, 0.2395], ["O", 0.6527, 0.7807, 0.4152], ["O", 0.0349, 0.7785, 0.7887], ["Ca", 0.5528, 0.8736, 0.2669], ["Ca", 0.883, 0.6759, 0.08], ["Hf", 0.8653, 0.209, 0.6753], ["O", 0.9583, 0.9825, 0.2627], ["Ca", 0.599, 0.4437, 0.9046], ["Ca", 0.6315, 0.5909, 0.3784], ["O", 0.6867, 0.0181, 0.2777], ["Ca", 0.4219, 0.0672, 0.6068], ["O", 0.2897, 0.7028, 0.9134], ["Hf", 0.7977, 0.3922, 0.1592], ["Ca", 0.9788, 0.6088, 0.3584], ["Ca", 0.3795, 0.7993, 0.7689], ["Ca", 0.0534, 0.0959, 0.102], ["Hf", 0.9287, 0.7139, 0.6776], ["Hf", 0.0246, 0.3448, 0.269], ["Ca", 0.5583, 0.1509, 0.2074], ["O", 0.8595, 0.0687, 0.7628], ["O", 0.1823, 0.3963, 0.2064], ["O", 0.3118, 0.4234, 0.5352], ["O", 0.7753, 0.7745, 0.7013], ["Ca", 0.2275, 0.0502, 0.8005], ["O", 0.3578, 0.8646, 0.2191], ["O", 0.9816, 0.7601, 0.5261], ["Ca", 0.182, 0.2829, 0.5959], ["O", 0.8746, 0.0562, 0.0486], ["O", 0.0905, 0.0125, 0.9199], ["O", 0.4817, 0.9773, 0.4109], ["O", 0.7898, 0.8041, 0.9836], ["O", 0.9757, 0.5417, 0.9355], ["O", 0.721, 0.5526, 0.8166], ["O", 0.5076, 0.6791, 0.662], ["Ca", 0.298, 0.026, 0.3701], ["O", 0.9234, 0.2982, 0.8276], ["Hf", 0.6559, 0.0462, 0.4561], ["O", 0.8931, 0.7609, 0.291], ["O", 0.4423, 0.1811, 0.0337], ["Ca", 0.2432, 0.4995, 0.3782], ["O", 0.1988, 0.2399, 0.778], ["Hf", 0.0612, 0.8562, 0.2472], ["O", 0.7919, 0.3743, 0.6648], ["Hf", 0.4954, 0.5287, 0.1568], ["Ca", 0.1936, 0.7869, 0.5408], ["Hf", 0.8644, 0.4609, 0.8362], ["O", 0.7696, 0.4058, 0.9811], ["Hf", 0.3217, 0.716, 0.2718], ["O", 0.5776, 0.1972, 0.4118], ["Ca", 0.6791, 0.5876, 0.6361], ["O", 0.5232, 0.9705, 0.0946], ["O", 0.9945, 0.2268, 0.5722], ["Ca", 0.4143, 0.2936, 0.4217], ["O", 0.523, 0.611, 0.993], ["O", 0.2673, 0.6358, 0.673], ["Ca", 0.1593, 0.849, 0.9737], ["O", 0.216, 0.2157, 0.0421], ["O", 0.1614, 0.9496, 0.1499], ["O", 0.6578, 0.4974, 0.1989], ["O", 0.9608, 0.548, 0.6983], ["O", 0.6619, 0.0753, 0.9111], ["O", 0.2999, 0.1645, 0.5081], ["Ca", 0.6624, 0.7271, 0.8725], ["O", 0.3564, 0.1835, 0.2536], ["O", 0.3354, 0.9441, 0.9352], ["O", 0.1417, 0.9104, 0.3985], ["Hf", 0.4027, 0.5395, 0.6314], ["O", 0.5421, 0.872, 0.8622], ["Ca", 0.7004, 0.9626, 0.7403], ["Ca", 0.489, 0.8187, 0.5265], ["Ca", 0.1178, 0.5613, 0.1047], ["Ca", 0.9258, 0.9412, 0.8883], ["O", 0.0531, 0.7471, 0.0961], ["O", 0.3267, 0.6074, 0.1235], ["Ca", 0.3197, 0.0377, 0.1091], ["Hf", 0.3526, 0.5515, 0.9417], ["O", 0.4272, 0.1199, 0.7934], ["Ca", 0.1252, 0.6015, 0.8104], ["O", 0.9483, 0.2883, 0.1141], ["Ca", 0.924, 0.43, 0.5356], ["O", 0.7468, 0.1654, 0.5563], ["O", 0.4259, 0.4711, 0.791], ["O", 0.5904, 0.977, 0.5988], ["Ca", 0.0894, 0.3053, 0.9278], ["Hf", 0.3243, 0.3022, 0.142], ["O", 0.3143, 0.9092, 0.6356], ["Ca", 0.435, 0.8045, 0.0278], ["O", 0.2087, 0.4681, 0.9342], ["O", 0.3458, 0.6931, 0.4382], ["Hf", 0.4987, 0.0424, 0.9249], ["O", 0.4984, 0.6746, 0.253], ["O", 0.8183, 0.9613, 0.4758], ["O", 0.4256, 0.4096, 0.0299], ["O", 0.0655, 0.4477, 0.4144], ["Ca", 0.0033, 0.0554, 0.4404], ["O", 0.8449, 0.35, 0.3348], ["O", 0.4124, 0.4244, 0.2649], ["O", 0.8073, 0.6084, 0.4849], ["Ca", 0.7201, 0.9595, 0.0701], ["Ca", 0.8046, 0.1976, 0.9596], ["Ca", 0.6899, 0.3283, 0.4856], ["O", 0.046, 0.1902, 0.3088], ["O", 0.9377, 0.5094, 0.1922], ["O", 0.1548, 0.6726, 0.2945], ["Hf", 0.8185, 0.7963, 0.4412], ["O", 0.555, 0.4778, 0.5244], ["O", 0.7148, 0.2437, 0.1473], ["Ca", 0.3549, 0.2811, 0.8691]]}, "run_times": ["r²SCAN and HSE06 on the channel's crystal in our DFT code (4 atoms): 11 s on 16 vCPUs (Intel Xeon).", "melt, quench and vibrations of the glass with PET-MAD, 6 runs (108 atoms): 1,125 to 1,952 s each on 4 vCPUs (AMD EPYC, Intel Xeon).", "r²SCAN relaxation of the glass in our DFT code, 6 runs (108 atoms): 258 to 905 s each on 16 vCPUs (Intel Xeon).", "levels of the glass in our DFT code, once with HSE06 and twice with dielectric-dependent PBE0, 6 runs (108 atoms): 561 to 1,091 s each on 16 vCPUs (Intel Xeon).", "melt and quench of the insulator on the channel with PET-MAD, 10 runs (292 atoms): 621 to 1,936 s each on 16 vCPUs (AMD EPYC, Intel Xeon).", "r²SCAN relaxation of the stack in our DFT code, 10 runs (382 atoms): 521 to 1,952 s each on 16 vCPUs (Intel Xeon)."]}